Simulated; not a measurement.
{"formula": "AmZn3As3", "space_group": "P6_3/mmc", "property": "relaxed structure and formation energy", "method": {"name": "r²SCAN", "program": "dft", "known_error": "On compounds of Pa to Cm in our tests, with or without rVV10, it missed over 50 measured formation enthalpies by 0.07 to 0.08 eV per atom and 147 volumes by 2.2% on average."}, "notes": ["DFT took every step of the relaxation. No distortion of lower symmetry was looked for, except any that an order of spins or orbitals brings, so the crystal may be unstable against one.", "The values with spin–orbit coupling rest on a further run, with no atom moved and the spins started along c. All the others leave it out. With Pa to Cm we haven't tested the coupling's effect on the formation energy against measurement, and it can differ much between functionals and between programs.", "The hull is built from a list of measured and predicted phases of these elements, in the same method. Most of those were relaxed by a learned potential and then loosely by DFT, which in a few left the potential's cell as it was.", "In our tests the cohesive energies of Th to Cm missed by up to 1 eV per atom.", "The density takes Am's mass number as 243.", "The states at the Fermi level are averaged over about 0.1 eV.", "A label such as Zn1 counts that element's sites, in the structure's order.", "Nearly all the compounds of Am from which the hull is built are copies of like elements' compounds, so a missing competing phase is likelier than usual.", "A partly filled 5f shell has several states in r²SCAN, and a calculation can end in one that is up to 0.1 eV per atom above the lowest, with another gap and another ranking of the magnetic orders. In our tests, r²SCAN's volumes for metals with moments on americium ran from 4 to 15% too large. In our tests against measurement, r²SCAN bound trivalent americium too weakly, by about 0.8 eV for each Am atom, and tetravalent by 0.4. So it can make americium divalent where it really isn't.", "The moments on americium are the spins alone, without the orbital moment. In trivalent americium, the usual kind, the orbital moment cancels the spin, so americium may really have no moment.", "Americium has no stable isotope, so this crystal is radioactive.", "DFT can miss strong correlation in the 5f bands of americium, so the real states at the Fermi level may be quite different.", "r²SCAN can give a metal moments that are too large, or that the real one lacks, and can choose the wrong order."], "structure": {"cell": {"a": 4.144, "c": 20.403}, "sites": [["Am", "2a", 0, 0, 0], ["Zn", "2c", "1/3", "2/3", 0.25], ["Zn", "4f", "1/3", "2/3", 0.6272], ["As", "2d", "1/3", "2/3", 0.75], ["As", "4f", "1/3", "2/3", 0.0861]], "relaxed_in": "r²SCAN", "before_relaxation": {"source": "a guess, made by putting other elements into another crystal's structure, with its cell estimated from like compounds, by learned potentials and a fit to DFT's volumes", "space_group": "P6_3/mmc", "cell": {"a": 4.14, "c": 20.597}, "sites": [["Am", "2a", 0, 0, 0], ["Zn", "2c", "1/3", "2/3", 0.25], ["Zn", "4f", "1/3", "2/3", 0.628], ["As", "2d", "1/3", "2/3", 0.75], ["As", "4f", "1/3", "2/3", 0.0868]]}}, "values": {"formation_energy_eV_per_atom": -0.586, "energy_above_hull_meV_per_atom": 12, "cohesive_energy_eV_per_atom": 2.77, "band_gap_eV": 0.0, "states_at_fermi_level_per_eV_per_atom": 0.45, "unenhanced_sommerfeld_coefficient_mJ_per_K2_per_mol_of_atoms": 1.07, "density_g_per_cm3": 7.27, "volume_Å3_per_atom": 21.67, "magnetic_order": "antiferromagnetic", "kind_of_order_is_decided_in_this_method": true, "net_moment_μB_per_formula_unit": 0.0, "formation_energy_with_spin_orbit_eV_per_atom": -0.599, "band_gap_with_spin_orbit_eV": 0.0, "states_at_fermi_level_with_spin_orbit_per_eV_per_atom": 0.36, "dimensions_of_bonding": 3, "is_polar": false, "nearest_neighbours_Å": {"Zn–As": 2.39, "Am–As": 2.97}, "neighbours": {"Am": "6 As at 2.97 Å [AmAs₆ octahedron]", "Zn1": "3 As at 2.39 Å [ZnAs₃ trigonal plane]", "Zn2": "4 As (1 at 2.50 and 3 at 2.54 Å) [ZnAs₄ tetrahedron]", "As1": "5 Zn (3 at 2.39 and 2 at 2.50 Å)", "As2": "3 Zn at 2.54 Å and 3 Am at 2.97 Å"}, "shortest_distances_of_other_pairs_Å": {"Zn–Zn": 3.46, "Am–Zn": 3.53}, "lowest_mixture_of_other_formulas": [{"formula": "AmZn2As2", "space_group": "P-3m1", "share_of_atoms": 0.714, "formation_energy_eV_per_atom": -0.748, "structure_is_by_analogy": true}, {"formula": "Zn3As2", "space_group": "I4_1/acd", "share_of_atoms": 0.179, "formation_energy_eV_per_atom": -0.221, "structure_is_from": "the Materials Project"}, {"formula": "ZnAs2", "space_group": "P2_1/c", "share_of_atoms": 0.107, "formation_energy_eV_per_atom": -0.223, "structure_is_from": "the Materials Project"}], "energy_above_that_mixture_meV_per_atom": 12}, "notes_on_the_results": {"notes": ["Through its 6 As, Am shares edges with 6 Am and 6 Zn, and corners with 6 Zn. Through its 3 As, Zn1 shares corners with 12 Zn (Zn–As–Zn 90 to 120°). Through its 4 As, Zn2 shares edges with 3 Am, and corners with 3 Am and 10 Zn (Zn–As–Zn 90 to 180°).", "The formation energy is relative to distorted double hcp Am (antiferromagnetic in r²SCAN, unlike the real metal), hcp Zn and black As (not its usual form).", "Another structure of this formula, one built by analogy with a form of PrZn₃As₃, in space group Ama2, is level with the crystal, and has nearly the same volume.", "The relaxed crystal is itself among the listed phases, one built by analogy with a form of NdZn₃P₃."]}, "run_times": {"relaxation_and_ground_state": ["r²SCAN single point, 3 runs (14 atoms, spin-polarised): from 78 s (72 k-points) to 2.1 min (200 k-points, light settings) on 4 vCPUs (Intel Xeon), summing to 5.1 min.", "r²SCAN single point, 10 runs (spin-polarised): from 29 s (14 atoms, 162 k-points, light settings) to 9.6 min (56 atoms, 72 k-points, light settings) on 16 vCPUs (Intel Xeon), summing to 25 min.", "r²SCAN relaxation (14 atoms, 162 k-points, spin-polarised, 4 steps): 1.9 min on 16 vCPUs (Intel Xeon).", "r²SCAN single point with band energies (14 atoms, 432 k-points, bands at 118 k-points, spin-polarised): 2.5 min on 16 vCPUs (Intel Xeon).", "r²SCAN single point with density of states (14 atoms, 98 k-points, 784-point k-mesh for the density of states, spin-polarised): 23 s on 16 vCPUs (AMD EPYC).", "r²SCAN+SOC single point with density of states (14 atoms, 98 k-points, 784-point k-mesh for the density of states): 7.6 min on 16 vCPUs (Intel Xeon).", "Together these used 10 vCPU-hours."]}}